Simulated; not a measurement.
{"formula": "MgTiO(BO3)", "space_group": "P2_1/c", "property": "relaxed structure and formation energy", "method": {"name": "r²SCAN+U (U = 1.4 eV on Ti)", "program": "dft", "known_error": "On oxides and halides with a U in our tests, it missed measured formation enthalpies by 0.03 eV per atom and volumes by 1% on average. Its competing phases and elements may have used any of our builds. Put on one zero, their energies agreed within 0.13 meV per atom in nine of ten, but about one magnetic run in fifty ended in another state."}, "notes": ["A learned potential took the relaxation's first steps, and DFT finished it. No distortion of lower symmetry was looked for, except any that an order of spins or orbitals brings, so the crystal may be unstable against one.", "The energies of the metals with a U, and of O₂, F₂ and Cl₂, each have a shift that is fitted to measured formation enthalpies.", "A label such as O1 counts that element's sites, in the structure's order.", "The formation energy is relative to hcp Mg, Ti's fitted energy, α-rhombohedral B and O₂'s fitted energy.", "Its gap is called direct or indirect in the zone of the magnetic cell, which is twice as large as the crystal's primitive cell and folds its bands.", "In our tests on six oxides and oxyhalides of Ti or V with one d electron, the gap in r²SCAN with a U was 0.1 to 0.7 eV too narrow in three, but about 0.8 too wide in the three whose measured gaps are only 0.1 to 0.2 eV.", "r²SCAN+U can choose the wrong magnetic order, or give one to a crystal that really has none.", "A U can give moments to a compound with one d electron that really has none, as it does the metal SrVO₃, and VO₂, whose ions really pair.", "With a U, an order of the d orbitals can distort a crystal far more than it really does."], "caution": "Some of these results are doubtful; see the notes after them.", "structure": {"cell": {"a": 3.14, "b": 9.323, "c": 9.982, "beta": 108.22}, "sites": [["Mg", "4e", 0.0642, 0.0982, 0.3093], ["Ti", "4e", 0.3139, 0.6222, 0.569], ["B", "4e", 0.3801, 0.1667, 0.6258], ["O", "4e", 0.1308, 0.0001, 0.8856], ["O", "4e", 0.2555, 0.2349, 0.4931], ["O", "4e", 0.3789, 0.0233, 0.6337], ["O", "4e", 0.4957, 0.7489, 0.2529]], "relaxed_in": "r²SCAN+U (U = 1.4 eV on Ti)", "before_relaxation": {"source": "a calculated one from the Open Quantum Materials Database", "space_group": "Pnma", "cell": {"a": 9.217, "b": 3.058, "c": 9.463}, "sites": [["Mg", "4c", 0.1054, 0.25, 0.1797], ["Ti", "4c", 0.1106, 0.25, 0.5647], ["B", "4c", 0.168, 0.25, 0.8704], ["O", "4c", 0.0132, 0.25, 0.3751], ["O", "4c", 0.0225, 0.25, 0.8715], ["O", "4c", 0.2429, 0.25, 0.0011], ["O", "4c", 0.247, 0.25, 0.7449]]}}, "values": {"formation_energy_eV_per_atom": -3.021, "energy_above_hull_meV_per_atom": 0, "band_gap_eV": 1.94, "gap_is_direct": false, "least_direct_gap_eV": 1.97, "density_g_per_cm3": 3.52, "volume_Å3_per_atom": 9.91, "magnetic_order": "antiferromagnetic", "kind_of_order_is_decided_in_this_method": true, "net_moment_μB_per_formula_unit": 0.0, "dimensions_of_bonding": 3, "is_polar": false, "nearest_neighbours_Å": {"B–O": 1.34, "Ti–O": 1.96, "Mg–O": 2.01}, "neighbours": {"Mg": "6 O at 2.01 to 2.19 Å [MgO₆ octahedron, angles 80 to 103°]", "Ti": "6 O at 1.96 to 2.16 Å [TiO₆ octahedron, uneven bonds, angles 80 to 104°]", "B": "3 O (1 at 1.34, 1 at 1.39 and 1 at 1.41 Å)", "O1": "3 Ti (1 at 1.96, 1 at 2.01 and 1 at 2.08 Å) and 1 Mg at 2.06 Å", "O2": "1 B at 1.41 Å, 2 Ti at 2.12 and 2.16 Å and 1 Mg at 2.16 Å", "O3": "1 B at 1.34 Å and 2 Mg at 2.01 Å", "O4": "1 B at 1.39 Å, 1 Ti at 2.12 Å and 2 Mg at 2.18 and 2.19 Å"}, "shortest_distances_of_other_pairs_Å": {"Ti–Ti": 3.05, "Mg–Mg": 3.14, "Mg–Ti": 3.25}, "lowest_mixture_of_other_formulas": [{"formula": "Mg2TiO2(BO3)", "space_group": "Pbam", "share_of_atoms": 0.643, "formation_energy_eV_per_atom": -3.054, "structure_is_from": "the Materials Project"}, {"formula": "TiBO3", "space_group": "C2/c", "share_of_atoms": 0.357, "formation_energy_eV_per_atom": -2.961, "structure_is_from": "the Materials Project"}], "energy_above_that_mixture_meV_per_atom": -1}, "notes_on_the_results": {"notes": ["The hull is built from a list of measured and predicted phases of these elements, in the same method. Most of those were relaxed by a learned potential and then loosely by DFT, which in a few left the potential's cell as it was. Where a further search of such a phase's structure and magnetic order ended lower and lowers the hull, that result counts.", "The crystal's relaxation began in space group Pnma with 28 atoms in the primitive cell, and didn't keep that symmetry.", "Through its 6 O, Mg shares edges with 2 Mg and 2 Ti, and corners with 3 Ti and 5 B. Through its 6 O, Ti shares edges with 2 Mg and 4 Ti, and corners with 3 Mg and 3 B. Through its 3 O, B shares corners with 5 Mg and 3 Ti.", "Another structure of this formula, one from the Materials Project in space group Pmc2_1, lies 1 meV per atom below the crystal, which counts as a tie, and has nearly the same volume.", "Occupations of the d shells' natural orbitals, out of 1 for each spin, with U = 1.4 eV on Ti: Ti, majority 0.98, 0.24, 0.21, 0.11, 0.10 and minority 0.21, 0.20, 0.10, 0.09, 0.06.", "The electrons with a U may settle in several states, and this is the lowest that a search found in this cell. The orbitals with a U have less symmetry than the starting structure, and the atoms were free to follow."]}, "run_times": {"relaxation_and_ground_state": ["The learned potential PET-MAD, first guess at the structure, which DFT may not use (28 atoms): 21 s on 4 vCPUs (AMD EPYC).", "r²SCAN+U single point, 12 runs (28 atoms): from 16 s (32 k-points, light settings) to 98 s (32 k-points, spin-polarised) on 4 vCPUs (AMD EPYC), summing to 8.4 min.", "r²SCAN+U single point, 11 runs (spin-polarised): from 20 s (56 atoms, 16 k-points, light settings) to 1.7 min (56 atoms, 81 k-points) on 16 vCPUs (AMD EPYC), summing to 5.8 min.", "r²SCAN+U search for the lowest filling of the orbitals, 4 runs (spin-polarised, light settings): from 2.6 min (56 atoms, 6 k-points) to 6.7 min (28 atoms, 12 k-points) on 4 vCPUs (AMD EPYC), summing to 17 min.", "r²SCAN+U relaxation, 7 runs (spin-polarised): from 23 s (28 atoms, 32 k-points, 2 steps) to 2.0 min (28 atoms, 32 k-points, 12 steps) on 16 vCPUs (AMD EPYC), summing to 8.4 min.", "r²SCAN+U single point with band energies, 2 runs (56 atoms, 81 k-points, spin-polarised): 2.1 min (bands at 37 k-points) and 2.5 min (bands at 68 k-points) on 16 vCPUs (AMD EPYC).", "Together these used 6.8 vCPU-hours."]}}